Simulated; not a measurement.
{"formula": "TlAgAcCl5", "space_group": "C2/c", "property": "electric field gradients and quadrupole couplings", "method": {"name": "r²SCAN+rVV10", "program": "dft", "known_error": "In our tests on 74 crystals, 83 quadrupole couplings of various elements lay typically 10% from the measured ones, and within 25% four times in five, though small ones can be far off."}, "notes": ["The gradients are for atoms at rest. Vzz is the tensor's principal value of largest size. A coupling is the size of eQVzz/h, for the isotope's tabulated quadrupole moment Q (Stone, IAEA, INDC(NDS)-0833, 2021). A site's number counts its element's sites in the structure's order.", "Spin–orbit coupling is left out, which can move the gradients at and beside Tl. In our tests it moved some heavy elements' by next to nothing, and Bi's in Bi₂Se₃ by over half.", "We haven't compared a gradient at Tl and Ac with measurement, so the known error doesn't cover it.", "The remaining notes are on the crystal's structure and ground state.", "r²SCAN+rVV10 puts Cu's and Ag's filled d levels too high, so such a compound's gap is typically 1 to 2 eV too narrow, and can close.", "With spin–orbit coupling a gap in r²SCAN+rVV10 is usually too narrow, so it needn't be nearer the real one than the gap without."], "caution": "Some of these results are doubtful; see the notes after them.", "structure": {"cell": {"a": 8.576, "b": 11.91, "c": 9.998, "beta": 103.25}, "sites": [["Tl", "4e", 0, 0.3895, 0.25], ["Ag", "4e", 0, 0.6545, 0.25], ["Ac", "4a", 0, 0, 0], ["Cl", "4e", 0, 0.1212, 0.25], ["Cl", "8f", 0.1527, 0.1923, 0.6414], ["Cl", "8f", 0.1776, 0.4155, 0.9772]], "relaxed_in": "r²SCAN+rVV10", "starting_structure": "a calculated one from the Alexandria database"}, "values": {"sites": {"Tl": {"Vzz_1e21_V_per_m2": 9.84, "asymmetry": 0.55}, "Ag": {"Vzz_1e21_V_per_m2": -5.25, "asymmetry": 0.2}, "Ac": {"Vzz_1e21_V_per_m2": 14.0, "asymmetry": 0.95}, "Cl1": {"Vzz_1e21_V_per_m2": -3.5, "asymmetry": 0.08, "Vzz_axis": "at 87° to its shortest bond (to Ac)", "isotope": "35Cl", "quadrupole_coupling_size_MHz": 6.92, "highest_NQR_line_MHz": 3.46}, "Cl2": {"Vzz_1e21_V_per_m2": 4.69, "asymmetry": 0.61, "Vzz_axis": "towards a neighbouring Ag", "isotope": "35Cl", "quadrupole_coupling_size_MHz": 9.26, "highest_NQR_line_MHz": 4.91}, "Cl3": {"Vzz_1e21_V_per_m2": 6.79, "asymmetry": 0.56, "Vzz_axis": "towards a neighbouring Ag", "isotope": "35Cl", "quadrupole_coupling_size_MHz": 13.4, "highest_NQR_line_MHz": 7.04}}}, "ground_state": {"method": "r²SCAN+rVV10", "program": "dft", "energy_above_hull_meV_per_atom": 142, "magnetic_order": "none"}, "notes_on_the_results": {"notes": ["By Löwdin's projections, Cl1's p orbital along the axis of Vzz holds 1.84 electrons, and the two across it 1.77 each on average; Cl2's p orbital along the axis of Vzz holds 1.79 electrons, and the two across it 1.84 each on average; Cl3's p orbital along the axis of Vzz holds 1.77 electrons, and the two across it 1.84 each on average. These counts move charge from anions to cations, so they compare only between sites with like neighbours, and to about 0.03 electron. In our tests an imbalance of under 0.2 electron followed the gradient poorly.", "Where the asymmetry is near 1, Vzz's sign and axis say little.", "The remaining notes are on the crystal's structure and ground state.", "The crystal's relaxation moved far from the starting structure."]}, "run_times": {"this_property": ["r²SCAN+rVV10 single point with electric field gradients (16 atoms, 100 k-points): 29 s on 16 vCPUs (Intel Xeon).", "r²SCAN+rVV10 single point (16 atoms, 100 k-points): 14 s on 16 vCPUs (AMD EPYC).", "Together these used 11 vCPU-minutes."]}}